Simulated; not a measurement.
{"formula": "Ba2AuAs3", "space_group": "Fmmm", "property": "relaxed structure and formation energy", "method": {"name": "r²SCAN+rVV10", "program": "dft"}, "notes": ["A learned potential took the relaxation's first steps, and DFT finished it. No distortion of lower symmetry was looked for, except any that an order of spins or orbitals brings, so the crystal may be unstable against one.", "The values with spin–orbit coupling rest on a further run, with no atom moved. All the others leave it out.", "The hull is built from a list of measured and predicted phases of these elements, in the same method. Most of those were relaxed by a learned potential and then loosely by DFT, which in a few left the potential's cell as it was.", "In our tests the cohesive energies of 22 transition metals missed by 0.4 eV per atom on average, and a compound carries its elements' errors in proportion.", "The states at the Fermi level are averaged over about 0.1 eV.", "A label such as Ba1 counts that element's sites, in the structure's order.", "The formation energy is relative to bcc Ba, fcc Au and grey As.", "Our list of phases has no other structure of this formula, so none was compared."], "values": {"formation_energy_eV_per_atom": -0.957, "energy_above_hull_meV_per_atom": 79, "cohesive_energy_eV_per_atom": 3.86, "band_gap_eV": 0.0, "states_at_fermi_level_per_eV_per_atom": 0.32, "unenhanced_sommerfeld_coefficient_mJ_per_K2_per_mol_of_atoms": 0.76, "density_g_per_cm3": 6.88, "volume_Å3_per_atom": 28.02, "magnetic_order": "none", "formation_energy_with_spin_orbit_eV_per_atom": -0.961, "band_gap_with_spin_orbit_eV": 0.0, "states_at_fermi_level_with_spin_orbit_per_eV_per_atom": 0.32, "dimensions_of_bonding": 3, "is_polar": false, "nearest_neighbours_Å": {"Au–As": 2.49, "As–As": 2.5, "Ba–As": 3.29}, "neighbours": {"Ba1": "8 As (4 at 3.44 and 4 at 3.59 Å) and 4 Au at 3.53 Å", "Ba2": "10 As (2 at 3.29, 4 at 3.49 and 4 at 3.65 Å) and 2 Au at 3.59 Å", "Au": "3 As (1 at 2.49 and 2 at 2.55 Å) [AuAs₃ trigonal plane]", "As1": "1 Au at 2.49 Å, 2 As at 2.91 Å and 6 Ba (2 at 3.29 and 4 at 3.59 Å)", "As2": "2 As at 2.50 and 2.91 Å, 1 Au at 2.55 Å and 6 Ba (2 at 3.44, 2 at 3.49 and 2 at 3.65 Å)"}, "lowest_mixture_of_other_formulas": [{"formula": "BaAs2", "space_group": "Pc", "share_of_atoms": 0.5, "formation_energy_eV_per_atom": -0.992, "structure_is_from": "the Materials Project"}, {"formula": "BaAuAs", "space_group": "P6_3/mmc", "share_of_atoms": 0.5, "formation_energy_eV_per_atom": -1.08, "structure_is_from": "the Materials Project"}], "energy_above_that_mixture_meV_per_atom": 79}, "structure": {"cell": {"a": 9.238, "b": 9.597, "c": 15.166}, "sites": [["Ba", "8f", 0.25, 0.25, 0.25], ["Ba", "8g", 0.2357, 0, 0], ["Au", "8i", 0, 0, 0.3269], ["As", "8i", 0, 0, 0.1624], ["As", "16m", 0, 0.224, 0.4176]], "relaxed_in": "r²SCAN+rVV10", "before_relaxation": {"source": "a calculated one from the Alexandria database", "space_group": "Fmmm", "cell": {"a": 9.387, "b": 9.673, "c": 15.443}, "sites": [["Ba", "8f", 0.25, 0.25, 0.25], ["Ba", "8g", 0.2366, 0, 0], ["Au", "8i", 0, 0, 0.3275], ["As", "8i", 0, 0, 0.1619], ["As", "16m", 0, 0.2271, 0.4172]]}}, "notes_on_the_results": {"notes": ["Through its 8 As, Ba1 shares faces with 6 Ba, edges with 6 Ba and 4 Au, and corners with 8 Ba. Through its 10 As, Ba2 shares faces with 8 Ba, edges with 8 Ba and 2 Au, and corners with 4 Ba and 6 Au. Through its 3 As, Au shares edges with 6 Ba, and corners with 6 Ba.", "No moments survive from a start with parallel spins."], "on_the_method": {"known_error": "On compounds with a large volume per atom in our tests, it missed measured formation enthalpies by 0.06 eV per atom and volumes by 1.7% on average. Its competing phases and elements may have used any of our builds. Put on one zero, their energies agreed within 0.13 meV per atom in nine of ten, but about one magnetic run in fifty ended in another state."}}, "run_times": {"relaxation_and_ground_state": ["The learned potential PET-MAD, first guess at the structure, which DFT may not use (12 atoms): 11 s on 4 vCPUs (AMD EPYC).", "r²SCAN+rVV10 single point, 2 runs (12 atoms): 11 s (96 k-points, light settings) and 15 s (32 k-points, spin-polarised) on 4 vCPUs (AMD EPYC).", "r²SCAN+rVV10 single point, 2 runs (12 atoms): 8 s (96 k-points, spin-polarised, light settings) and 16 s (288 k-points) on 16 vCPUs.", "r²SCAN+rVV10 relaxation, 2 runs (12 atoms): 11 s (128 k-points, 6 steps) and 20 s (288 k-points, 5 steps) on 16 vCPUs (AMD EPYC).", "r²SCAN+rVV10 single point with band energies (12 atoms, 147 k-points, bands at 110 k-points): 14 s on 16 vCPUs (AMD EPYC).", "r²SCAN+rVV10 single point with density of states (12 atoms, 75 k-points, 600-point k-mesh for the density of states): 19 s on 16 vCPUs (Intel Xeon).", "r²SCAN+rVV10+SOC single point with density of states (12 atoms, 75 k-points, 600-point k-mesh for the density of states): 34 s on 16 vCPUs (AMD EPYC).", "Together these used 35 vCPU-minutes."]}}